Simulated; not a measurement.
{"formula": "Sc6Co2Te", "space_group": "Immm", "property": "magnetic ground state among collinear orders", "method": {"name": "r²SCAN", "program": "dft", "known_error": "On metals of V to Ni other than oxides and halides in our tests, it told rightly whether a magnet has a net moment or is an antiferromagnet in 82 of 96, made strong magnets' net moments 14% too large on average, and gave moments to 13 of 22 that have no magnetic order. Its competing phases and elements may have used any of our builds. Put on one zero, their energies agreed within 0.13 meV per atom in nine of ten, but about one magnetic run in fifty ended in another state."}, "notes": ["The moments are spins alone, and a site's is that within a sphere whose radius is about 0.4 of its atom's shortest bond.", "A label such as Sc1 counts that element's sites, in the structure's order.", "The values with spin–orbit coupling rest on a further run, with no atom moved and the spins started along c. All the others leave it out.", "Plain r²SCAN's moments in the antiferromagnetic metals that we tested were about right where the measured ones are large, but 1 to 2 μB too high where those are about 2 μB or less. Plain r²SCAN also gives moments, small or large, to many metals that have no magnetic order."], "caution": "Some of these results are doubtful; see the notes after them.", "structure": {"cell": {"a": 8.784, "b": 8.892, "c": 9.458}, "sites": [["Sc", "8l", 0, 0.2893, 0.2365], ["Sc", "8m", 0.1808, 0, 0.1745], ["Sc", "8n", 0.2857, 0.3152, 0], ["Co", "4g", 0, 0.1644, 0], ["Co", "4i", 0, 0, 0.3833], ["Te", "2b", 0, 0.5, 0.5], ["Te", "2d", 0.5, 0, 0.5]], "relaxed_in": "r²SCAN", "starting_structure": "a calculated one from the Alexandria database"}, "values": {"magnetic_order": "antiferromagnetic", "kind_of_order_is_decided_in_this_method": true, "net_moment_μB_per_formula_unit": 0.0, "site_moments_μB": {"Sc1": [0.12, -0.12], "Sc2": [0.03, -0.03], "Co1": [0.91, -0.91], "Co2": [0.6, -0.6]}, "with_spin_orbit": {"sizes_of_spin_moments_μB": {"Co": {"from": 0.57, "to": 0.91}}}, "without_it_on_the_same_k_points": {"sizes_of_spin_moments_μB": {"Co": {"from": 0.57, "to": 0.91}}}, "list_of_orders": [{"order": "the ground state's order (spins opposed in none of the Co2–Co2 pairs at 2.20 Å, all of the Co1–Co2 pairs at 3.89 Å, half at 5.43 Å and all of the Co1–Co1 pairs at 6.00 Å)", "energy_meV_per_magnetic_atom": -0.9}, {"order": "spins opposed in all of the Co2–Co2 pairs at 2.20 Å, all of the Co1–Co2 pairs at 3.89 Å, half at 5.43 Å and all of the Co1–Co1 pairs at 6.00 Å (0.3 to 0.9 μB on Co)", "energy_meV_per_magnetic_atom": -0.1}, {"order": "spins opposed in none of the Co2–Co2 pairs at 2.20 Å, all of the Co1–Co2 pairs at 3.89 Å, all at 5.43 Å and none of the Co1–Co1 pairs at 6.00 Å", "energy_meV_per_magnetic_atom": 0}]}, "ground_state": {"method": "r²SCAN", "program": "dft", "energy_above_hull_meV_per_atom": 86}, "notes_on_the_results": {"notes": ["By their coarse meshes of k-points, the list's energies can be several meV off.", "Spins are parallel out to 2.92 Å, and opposed in all of the Co1–Co2 pairs at 3.91 Å and in half at 5.42 Å. The spins form alternating (110) layers, 1.0 to 4.2 Å apart. The pairs that Te bridges at over 140° are Co–Te–Co at 5.97 Å (180°), all opposed.", "This is the lowest state found from 19 collinear starts. The list's distances and energies, per Co, are from rougher runs with fewer k-points, on the structure relaxed from parallel spins. With the two compared states relaxed and with the full k-points, this state lies 2.7 meV per Co below the state that parallel spins led to. Some spins of a parallel start turned over by themselves, so there is no relaxed parallel state to compare with. The list leaves out further states, from +0.2 up."]}}